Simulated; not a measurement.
{"formula": "LiHF2", "space_group": "R-3m", "property": "lattice thermal conductivity", "of": {"temperature_K": 300}, "method": {"name": "the phonons' Boltzmann equation with three-phonon, four-phonon and isotope scattering, and wave-like tunnelling between branches, on forces from r²SCAN", "program": "The DFT code, phono3py 4.13 and FourPhonon 1.3, with our own scripts for the force constants", "known_error": "In our tests near 300 K, some in PBEsol, crystals that were too anharmonic for this method or had imaginary modes came out at 0.3 to 4 times the measured value."}, "notes": ["The crystal is taken as perfectly ordered, and any mixing of its elements on one kind of site, as in a solid solution, would usually lower the conductivity, and greatly if their masses differ widely.", "Wavevectors q are in the reciprocal axes of the conventional cell.", "The remaining notes are on the crystal's structure and ground state.", "The gap of a halide in r²SCAN is typically 25 to 35% too narrow, by our tests."], "caution": "Some of these results are doubtful; see the notes after them.", "values": {"conductivity_W_per_m_K": null}, "structure": {"cell": {"a": 2.959, "c": 13.106}, "sites": [["Li", "3a", 0, 0, 0], ["H", "3b", 0, 0, 0.5], ["F", "6c", 0, 0, 0.4134]], "relaxed_in": "r²SCAN", "starting_structure": "a calculated one from the Materials Project"}, "ground_state": {"method": "r²SCAN", "program": "dft", "energy_above_hull_meV_per_atom": 0, "magnetic_order": "none"}, "notes_on_the_results": {"notes": ["The conductivity isn't settled, since the calculation gives its phonons a mean width of 9.2% of their frequencies, which is too wide for the method, whose limit is 8%. That width may be the method's error, since the crystal has stiff bonds, with phonons up to 2334 cm⁻¹, and where such bonds swing, as in a molecular ion, this method can overstate four-phonon scattering. Without four-phonon scattering, whose calculated rates are unsure once they are so high, the mean width would be 6.0%. The fitted force constants give no imaginary phonon.", "The solution itself came to 5.28 W/(m K), as a mean over directions. That and the figures below may be far off, and count as no values. In our tests, crystals that were too anharmonic mostly came out at 0.4 to 0.9 times their measured conductivities, but CuI at 4 times. The force constants were fitted to the forces in 108 randomly displaced supercells, with Born charges found by perturbation theory with r²SCAN.", "By direction, the solution came to 4.40 W/(m K) in the plane of a and b, and 7.03 along c.", "The heat capacity is 3.21 MJ/(m³ K). In displacements as large as classical thermal motion's, the cubic forces are 24% of the harmonic ones. The strongest bonds set that figure, which says little of a loosely held atom. Over all the modes, most of which carry little heat, the phonons' widths are on average 9.2% of their frequencies, and would be 6.0% without four-phonon scattering. Four-phonon collisions make 25% of the scattering of those that carry the heat.", "Half of the heat is carried by phonons below 109 cm⁻¹, and nine tenths below 232, in a spectrum that reaches 2334 and whose widest gap runs from 710 to 1170. Half is carried by free paths of over 5.8 nm, in modes that hold 3.2% of the heat capacity. Half is carried by phonons that are faster than 4.1 km/s, and half by those that live longer than 1.3 ps. These medians follow whichever modes still carry the heat, so more scattering can raise them.", "By frequency, in steps of 50 cm⁻¹ from zero, the shares of the heat are 11, 35, 21, 15, 12 and 3%, with 4% above 300. By branch, counted from the lowest at each wavevector, the first 6 carry 23, 32, 26, 8, 7 and 0%, and the other 6 together 4%.", "These are the 8 modes with the largest shares of the heat on this mesh of 4,335 wavevectors, each with its number of equivalent wavevectors, its frequency, speed and lifetime, and their joint share: branch 2 at q = (1/17, 1/17, 1/5), ×12, 50 cm⁻¹, 7.2 km/s, 8.8 ps, 4.3%; branch 3 at q = (0, 1/17, 1/5), ×6, 54 cm⁻¹, 7.7 km/s, 8.1 ps, 2.9%; branch 3 at q = (1/17, 0, 1/5), ×6, 55 cm⁻¹, 7.6 km/s, 8.1 ps, 2.8%; branch 3 at q = (1/17, 0, 0), ×6, 44 cm⁻¹, 5.7 km/s, 9.1 ps, 2.2%; branch 3 at q = (0, 0, 1/5), ×2, 51 cm⁻¹, 9.9 km/s, 12 ps, 1.9%; branch 1 at q = (0, 2/17, 1/5), ×6, 52 cm⁻¹, 7.0 km/s, 7.7 ps, 1.7%; branch 2 at q = (2/17, 0, 1/5), ×6, 53 cm⁻¹, 7.1 km/s, 6.3 ps, 1.4%; branch 1 at q = (1/17, 0, 0), ×6, 11 cm⁻¹, 1.8 km/s, 45 ps, 1.1%. The modes nearest Γ also stand for the longer waves that the mesh misses, so their shares, and those of the lowest frequencies, depend on the mesh. The four-phonon rates are sampled at random, so the lifetime and share of a mode that is scattered mostly that way can be far off.", "It would be 42% higher without four-phonon scattering, the same with one isotope of each element, and 4% lower by relaxation times, which treat every collision as resisting the flow. Tunnelling between modes gives 8% of it, or 0.42 W/(m K), which is left out of the shares of the heat above. Our own correction for the longest sound waves, which phono3py's mesh samples poorly, gives 6% of the conductivity. In grains of 100 nm, whose walls scatter every phonon, it is 4.64 W/(m K), or 88% as much. Of the heat in those grains, tunnelling aside, half is carried below 121 cm⁻¹ and nine tenths below 237, and the lowest three branches carry 79%. With the bulk crystal's tunnelling, the conductivity within such a grain is 4.04 W/(m K) along a, 4.04 along b and 5.84 along c. Tunnelling isn't calculated again for the mean values without four-phonon scattering, with one isotope of each element and in grains, but is held at 0.42 W/(m K).", "By the fitted force constants, the lowest optical mode at Γ is 164 cm⁻¹, moving the atoms mostly perpendicular to c, with 100% of its kinetic energy on F; and the lowest mode of the waves that double the cell, at q = (0, 0, 3/2), is 32 cm⁻¹, moving the atoms mostly perpendicular to c, with 84% of its kinetic energy on F and 16% on Li. Under 40 cm⁻¹ the fit can be off by tens of cm⁻¹, and can hide a weak instability.", "At 300 K its phonons are strongly damped. Heat then also shifts their frequencies, which is left out, and can change the value by a third or more. The widths and the four-phonon share may be too high, and the conductivity too low, since the crystal has stiff bonds, with phonons up to 2334 cm⁻¹, and where such bonds swing, as in a molecular ion, this method can overstate four-phonon scattering. Hydrogen's zero-point motion is large, and its effect on the force constants is left out. In our test, r²SCAN gave LiH 1.5 times its measured conductivity, and NaH 3 times a pressed pellet's.", "A separate calculation of its harmonic spectrum, by frozen waves, found no imaginary mode at its own wavevectors."]}, "run_times": {"this_property": ["Drawing of randomly displaced supercells: 1 s on 4 vCPUs (AMD EPYC).", "r²SCAN single point, 112 runs: from 5 s (16 atoms, 3×3×3 k-mesh) to 11 s (32 atoms, 20 k-points) on 4 vCPUs (AMD EPYC), summing to 14 min.", "r²SCAN DFPT permittivity and Born charges with their ground state (4 atoms, 256 k-points, further k-points of its own for the field's response): 7 s on 4 vCPUs (AMD EPYC).", "phono3py and FourPhonon, phonon Boltzmann transport with three-phonon scattering and randomly sampled four-phonon processes, after a fit of force constants to given forces (4 atoms, 4,335 three-phonon q-points): 4.2 min on 16 vCPUs (Intel Xeon).", "Together these used 2.0 vCPU-hours."]}}